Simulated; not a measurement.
{"title": "Diffusion of W through Ir, by vacancies", "series": ["Guests in Ir, on the host's site", "W in elemental metals, on the host's site"], "method": "Plane-wave PAW DFT in our DFT code, in a neutral periodic cell of the ideal crystal, of fixed size, at 0 K, with no zero-point energy or spin–orbit coupling. The learned potential PET-OMat-S 1.0 proposed starting structures, and gives none of the values. r²SCAN relaxed them with quicker settings: a 2×2×2 k-mesh, a smearing of 0.2 eV, coarser grids, larger cores for a host's late metals, and plane waves that fade out around 390 eV. r²SCAN's energies are single points at those structures, on a 6×6×6 mesh (interpolated from a coarser one) with that cutoff at 570 eV and a search for lower electronic and magnetic states, and are extrapolated from a smearing of 0.1 eV to none. PBEsol, RPBE and optB86b-vdW gave single points on the coarse mesh, with spin only where r²SCAN has moments and with those structures stretched to each one's own lattice, and take r²SCAN's correction for the mesh.", "search": "The potential found 3 forms and tried 25 paths between them. r²SCAN then made 4 relaxations, screened the saddles that could matter by single points, and made 2 climbing-image elastic bands, from bent starts. No saddle's vibrations were calculated. The search allows one vacancy, within 4.9 Å of the guest, and at most one host atom on a wrong site, so it leaves out clusters of vacancies. This is diffusion through the perfect lattice, while in a real film grain boundaries are often much faster.", "definitions": "The migration barrier is the highest saddle of the lowest path found on which the guest can travel without end, over the defect's lowest form. The pair has to travel as a whole, so the vacancy must also get round the guest, or leave it and come back. A binding energy is positive where the two attract. The activation energies are the highest saddle over the lone guest on its site, with and without the cost of making the vacancy, and hold at low temperature while few guests are paired. But where a vacancy costs less than the binding energy, most guests on these sites are paired in equilibrium, so the one with equilibrium vacancies counts from the pair, and equals the migration barrier. Clusters aren't allowed for. A guest that prefers another sort of site has to pay that difference too. A removed host atom joins the host. A relaxation volume is by how much the defect would swell a free crystal, and directions are on the conventional cell's three axes.", "known_errors": "Against measurements, the main method's activation energies were 7% off on average (0.23 eV, and at worst 32% too low, for Pt in Pt) for self-diffusion in 9 metals, and 6% off on average (0.22 eV, and at worst 17% too high, for Al in Zr) for 14 solutes in Ni, W, Ti and Zr. Differences between guests in one host were off by 0.28 eV, which is 74% of their mean size, and 10 of the 11 over 0.3 eV had the right sign. That misses our mark for the differences. The barrier wasn't checked apart from the other terms. In tests, a final mesh 1.6 times as dense moved 9 barriers by 0.01 eV on average (0.4% of their size, and 0.03 eV at most), and 21 vacancies' formation energies by 0.03 eV on average (1.4% of their size, and 0.13 eV at most). Cells of twice the size moved 14 barriers by 0.09 eV on average (3.0% of their size, and 0.39 eV at most), and 12 vacancies' formation energies by 0.07 eV on average (2.3% of their size, and 0.29 eV at most). VASP in our DFT code's place moved 7 barriers by 0.01 eV on average (0.3% of their size, and 0.02 eV at most), and 4 vacancies' formation energies by 0.01 eV on average (0.3% of their size, and 0.02 eV at most). The search can miss a lower path or form. Of 53 routes that a test searched again, twice as hard and with other potentials, 4 ended with a saddle or a resting form over 0.1 eV lower, and 2 with one that much higher, by up to 23% of the barrier. Binding energies are less sure in proportion. The denser mesh moved 7 of them by 0.03 eV on average (9% of their size, and 0.06 eV at most), and the larger cells moved 10 by 0.04 eV (10%, and 0.14 eV at most).", "host": {"name": "Ir", "structure": "face-centred cubic", "space_group": "Fm-3m (225)", "r²SCAN lattice constants, Å": [3.845, 3.845, 3.845], "r²SCAN bulk modulus, GPa": 377, "supercell": "108 sites, at least 11.53 Å from their images"}, "values": {"migration barrier, eV": {"r²SCAN": 3.09, "PBEsol": 3.13, "RPBE": 2.89, "optB86b-vdW": 3.0}, "vacancy's formation energy, eV": {"r²SCAN": 1.66, "PBEsol": 1.84, "RPBE": 1.48, "optB86b-vdW": 1.75}, "activation energy with equilibrium vacancies, eV": {"r²SCAN": 4.85, "PBEsol": 5.11, "RPBE": 4.45, "optB86b-vdW": 4.85}, "binding energy of the lowest pair, eV": {"r²SCAN": -0.1, "PBEsol": -0.14, "RPBE": -0.08, "optB86b-vdW": -0.09}, "activation energy at a fixed concentration of vacancies, eV": {"r²SCAN": 3.19, "PBEsol": 3.27, "RPBE": 2.97, "optB86b-vdW": 3.1}, "r²SCAN binding energy of a pair 4.71 Å apart, eV": -0.1, "the path's highest hop that moves the guest": {"in which": "the guest moves 2.62 Å", "its top over the lowest pair, eV": {"r²SCAN": 3.09, "PBEsol": 3.13, "RPBE": 2.89, "optB86b-vdW": 3.0}}, "directions": "That barrier is for travel in all three dimensions.", "agreement": "r²SCAN, PBEsol, RPBE and optB86b-vdW put the migration barrier from 2.89 to 3.13 eV, a spread of 8% of r²SCAN's value."}, "rates": {"about": "Each is log₁₀ of a rate in s⁻¹, as ν exp(−E/kT) with that functional's energy. ν is 3.4 THz, the frequency in a sine-shaped well of the limiting hop's r²SCAN height, length and mass. That leaves out the entropy and the number of equivalent hops, which can add two or more decades, and an error of 0.1 eV is 0.75 decades at 400 °C.", "one pair's passages over the highest saddle": {"100 °C": {"r²SCAN": -29.2, "PBEsol": -29.8, "RPBE": -26.5, "optB86b-vdW": -28.1}, "400 °C": {"r²SCAN": -10.6, "PBEsol": -10.9, "RPBE": -9.1, "optB86b-vdW": -10.0}, "800 °C": {"r²SCAN": -2.0, "PBEsol": -2.2, "RPBE": -1.0, "optB86b-vdW": -1.6}}, "one guest atom's, with equilibrium vacancies": {"100 °C": {"r²SCAN": -52.9, "PBEsol": -56.5, "RPBE": -47.6, "optB86b-vdW": -53.0}, "400 °C": {"r²SCAN": -23.8, "PBEsol": -25.7, "RPBE": -20.8, "optB86b-vdW": -23.8}, "800 °C": {"r²SCAN": -10.2, "PBEsol": -11.5, "RPBE": -8.4, "optB86b-vdW": -10.3}}}, "the lowest form, in r²SCAN": {"form": "The guest is on a site of Ir, 0.03 Å from its centre. Empty site: Ir (3.8 Å from the guest).", "guest's nearest atoms' distances, Å": {"Ir": [2.69, 2.69, 2.69, 2.69, 2.7, 2.7, 2.7, 2.7, 2.73, 2.73, 2.73, 2.73]}, "guest's Bader charge, e": 1.36, "guest's Bader volume, Å³": 11.6, "guest's moment, μB": 0.0, "relaxation volume, Å³": -3.9, "atoms around the guest (x y z from it, Å)": "Ir -1.90 -1.90 0.00; Ir 0.00 -1.90 -1.90; Ir 1.90 -1.90 0.00; Ir 0.00 -1.90 1.90; Ir -1.91 0.03 -1.91; Ir -1.91 0.03 1.91; Ir 1.91 0.03 1.91; Ir 1.91 0.03 -1.91; Ir -1.91 1.94 0.00; Ir 0.00 1.94 -1.91; Ir 0.00 1.94 1.92; Ir 1.92 1.94 0.00"}, "the highest saddle, in r²SCAN": {"on a hop in which": "the guest moves 2.62 Å", "guest's nearest atoms' distances, Å": {"Ir": [2.46, 2.46, 2.46, 2.47, 2.93, 2.93, 2.96, 2.96]}, "guest's Bader charge, e": 1.35, "guest's Bader volume, Å³": 14.2, "guest's moment, μB": 0.0, "relaxation volume, Å³": -0.9, "atoms around the guest (x y z from it, Å)": "Ir 0.97 -0.97 2.04; Ir 0.97 -0.97 -2.04; Ir -0.99 0.99 2.03; Ir -0.99 0.99 -2.04; Ir 0.89 -2.79 -0.01; Ir 2.79 -0.89 -0.01; Ir -0.91 2.81 -0.01; Ir -2.81 0.91 -0.01"}, "path": {"about": "Energies here are r²SCAN's with the quicker settings, over form A, which is the lowest with the final ones. These hops can be repeated without end, and each round advances the guest by 1.92 Å along [0 0 1] on average.", "forms": {"A": {"energy, eV": 0.0, "form": "The guest is on a site of Ir, 0.03 Å from its centre. Empty site: Ir (3.8 Å from the guest)."}, "B": {"energy, eV": 0.06, "form": "The guest is on a site of Ir, 0.05 Å from its centre. Empty site: Ir (2.7 Å from the guest)."}}, "hops": [{"from": "A", "to": "B", "in which": "an atom of Ir moves 2.66 Å", "top, eV": 2.85}, {"from": "B", "to": "B", "in which": "the guest moves 2.62 Å", "top, eV": 3.05}, {"from": "B", "to": "A", "in which": "an atom of Ir moves 2.66 Å", "top, eV": 2.85}]}, "run_times": ["r²SCAN relaxation of the perfect supercell, in our DFT code (108 atoms): 62 s on 16 vCPUs (AMD EPYC).", "r²SCAN single points at the full cutoff, on the fine mesh with a search for lower electronic states, and on the coarse mesh, in our DFT code, 7 runs (107 to 108 atoms): 1,008 to 2,353 s each on 16 vCPUs (AMD EPYC).", "single points in PBEsol, RPBE, optB86b-vdW, in our DFT code, 4 runs (107 to 108 atoms): 226 to 1,493 s each on 8 vCPUs (AMD EPYC).", "relaxations of a reference crystal or molecule in each functional, in our DFT code, 4 runs (1 atoms): 8 to 13 s each on 8 vCPUs (AMD EPYC).", "a search for forms and paths with the learned potential PET-OMat-S 1.0, which only proposes structures (107 atoms): 429 s on 8 vCPUs (AMD EPYC).", "a stretch of the search for the lowest path, which is many r²SCAN relaxations and elastic bands, in our DFT code (107 atoms): 1,017 s on 16 vCPUs (AMD EPYC).", "a search for single sites' forms with the learned potential PET-OMat-S 1.0, which only proposes structures, 2 runs (107 to 108 atoms): 50 to 73 s each on 4 vCPUs (AMD EPYC, Intel Xeon).", "r²SCAN relaxations of one site, in our DFT code, 2 runs (107 to 108 atoms): 82 to 195 s each on 8 vCPUs (AMD EPYC)."]}